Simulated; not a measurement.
{"formula": "Ca5Al2Si3O14", "space_group": "C2/c", "property": "surface energy and band edges", "of": {"face": "(0 1 0)", "termination": "2 O (out of 8 O), with 6 O (out of 8 O) at 0.31 Å and Ca at 1.14 Å beneath it as cut"}, "method": {"name": "r²SCAN on a slab, with HSE06 for the band edges that are marked so", "program": "dft", "known_error": "In our tests on ten faces, ionisation energies were on average 0.4 eV off in HSE06 and 0.8 in r²SCAN, and up to 1.1 and 1.7 too low (MgO), and seven faces' affinities 0.3 and 0.4 eV off on average, and up to 0.9 and 1.2; the surface energy is untested."}, "notes": ["The band edges are the crystal's own, and leave out the face's states in the gap.", "The cut isn't flat, but goes round some atoms.", "The cut breaks 26.9 Ca–O (2.46 to 2.81 Å), 6.2 Al–O (1.87 to 1.95 Å) and 2.1 Si–O (1.78 Å) bonds per nm², for the two new faces together.", "The slab is bare and stoichiometric. A learned potential (PET-OMat) chose its cut and starting positions, from which r²SCAN relaxed it, with its middle held. A reconstruction may have been missed.", "The remaining notes are on the crystal's structure and ground state.", "The gap in r²SCAN is typically 20 to 30% too narrow, by our tests."], "caution": "Some of these results are doubtful; see the notes after them.", "values": {"surface_energy_J_per_m2": 1.19, "ionisation_energy_eV": 6.04, "electron_affinity_eV": 0.47, "ionisation_energy_hse06_eV": 6.81, "electron_affinity_hse06_eV": 0.22, "gap_at_face_eV": 4.71, "empty_surface_states_below_conduction_bottom_eV": 0.85, "tensile_surface_stress_averaged_over_directions_N_per_m": 0.9, "outer_atoms_move_out_from_slab_middle_A": {"O": -0.11}}, "structure": {"cell": {"a": 9.044, "b": 5.173, "c": 21.584, "beta": 97.98}, "sites": [["Ca", "4e", 0, 0.1865, 0.25], ["Ca", "8f", 0.096, 0.2501, 0.5403], ["Ca", "8f", 0.2057, 0.2555, 0.861], ["Al", "8f", 0.0518, 0.245, 0.4018], ["Si", "4c", 0.25, 0.25, 0], ["Si", "8f", 0.1428, 0.2622, 0.684], ["O", "8f", 0.0371, 0.0357, 0.6477], ["O", "8f", 0.0626, 0.4652, 0.1605], ["O", "8f", 0.1035, 0.2243, 0.0487], ["O", "8f", 0.135, 0.4726, 0.9485], ["O", "8f", 0.1632, 0.2053, 0.7569], ["O", "8f", 0.1721, 0.0145, 0.4536], ["O", "8f", 0.2, 0.2547, 0.3453]], "relaxed_in": "r²SCAN", "starting_structure": "a calculated one from the Materials Cloud three-dimensional crystals database, as copied in the data set Massive Atomic Diversity", "slab": {"atoms": 288, "thickness_A": 15.5, "surface_cell": {"a": 9.04, "b": 21.58, "gamma": 98.0}}}, "ground_state": {"method": "r²SCAN", "program": "dft", "energy_above_hull_meV_per_atom": 57, "magnetic_order": "none"}, "notes_on_the_results": {"notes": ["Relaxing moves Ca atoms by up to 1.7 Å, so the values are of a face that has rearranged, and may no longer end as it was cut.", "The lowest of the face's empty states lies only 1.33 eV under the vacuum level, and so may reach well outside the face.", "The surface stress isn't converged with thickness: a thinner slab gives 1.1 N/m."]}, "run_times": {"this_property": ["The learned potential PET-OMat, first guess at the structure, which DFT may not use (48 atoms): 11 s on 4 vCPUs (AMD EPYC).", "The learned potential PET-OMat, screening and relaxations of candidate slabs, 8 runs: from 9 s (at most 128 atoms) to 27 min (at most 200 atoms, 17 faces) on 16 vCPUs (AMD EPYC), summing to 50 min.", "r²SCAN single point, 17 runs: from 13 s (48 atoms, 24 k-points) to 12 min (240 atoms, 33 k-points, cell with vacuum) on 16 vCPUs (AMD EPYC), summing to 33 min.", "r²SCAN single point, 2 runs (240 atoms, 33 k-points, cell with vacuum): 10 min each on 32 vCPUs (AMD EPYC).", "r²SCAN relaxation in a fixed cell, 4 runs (cell with vacuum): from 64 s (144 atoms, 4 k-points, 6 steps) to 2.1 min (288 atoms, 2 k-points, 8 steps) on 16 vCPUs (AMD EPYC), summing to 6.5 min.", "r²SCAN single point with band energies, 2 runs (cell with vacuum): 4.4 min (240 atoms, 4 k-points, bands at 13 k-points) and 5.4 min (288 atoms, 3 k-points, bands at 10 k-points) on 16 vCPUs (AMD EPYC).", "r²SCAN single point with band energies, 2 runs (48 atoms, bands at 1 k-point): 16 s (15 k-points) and 17 s (16 k-points) on 4 vCPUs (AMD EPYC).", "HSE06 single point with band energies (48 atoms, 15 k-points, bands at 3 k-points): 36 s on 16 vCPUs (AMD EPYC).", "HSE06 single point, 2 runs (cell with vacuum): 4.4 min (144 atoms, 3 k-points) and 5.6 min (192 atoms, 2 k-points) on 16 vCPUs (AMD EPYC).", "Together these used 40 vCPU-hours.", "These runs were for 5 cuts of its faces together."]}}